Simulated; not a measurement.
{"formula": "HoRuSi", "space_group": "Pnma", "property": "surface energy and work function", "of": {"face": "(1 0 0)", "termination": "Ho, with Ru at 0.96 Å beneath it as cut"}, "method": {"name": "r²SCAN on a slab", "program": "our DFT code", "known_error": "In our r²SCAN tests, work functions were 0.2 eV too low on average and up to 0.7 (37 faces of 16 crystals), and five elements' mean surface energies within 21% of measurement; compounds' are untested."}, "notes": ["The surface stress is rough: in our test on one face of a metal, it went from 0.8 to 1.9 N/m with the mesh and the thickness.", "The cut breaks 19.8 Ho–Ru (2.91 to 3.42 Å), 19.8 Ho–Si (2.98 to 3.03 Å), 13.2 Ho–Ho (3.41 to 3.58 Å), 6.6 Ru–Ru (3.17 Å) and 6.6 Ru–Si (2.43 Å) bonds per nm², for the two new faces together.", "The slab is bare and stoichiometric. A learned potential (PET-OMat) chose its cut and starting positions, from which r²SCAN relaxed it. A reconstruction may have been missed, and no other thickness was tried.", "The remaining notes are on the crystal's structure and ground state.", "Ho is calculated as trivalent, with its 4f electrons held in the core, so their moment and levels are left out. Its PAW file is pslibrary's, regenerated with an added f projector that was set by agreement with VASP."], "values": {"surface_energy_J_per_m2": 1.88, "work_function_eV": 2.7, "tensile_surface_stress_averaged_over_directions_N_per_m": 2.4, "outer_atoms_move_out_from_slab_middle_A": {"Ho": -0.17}}, "structure": {"cell": {"a": 6.948, "b": 4.313, "c": 7.024}, "sites": [["Ho", "4c", 0.0151, 0.25, 0.1873], ["Ru", "4c", 0.3472, 0.25, 0.9334], ["Si", "4c", 0.1952, 0.25, 0.6063]], "relaxed_in": "r²SCAN", "starting_structure": "a calculated one from the Materials Project", "slab": {"atoms": 24, "thickness_A": 13.9, "surface_cell": {"a": 4.31, "b": 7.02, "gamma": 90.0}}}, "ground_state": {"method": "r²SCAN", "program": "our DFT code", "energy_above_hull_meV_per_atom": 0, "magnetic_order_without_4f_moments": "none"}, "notes_on_the_results": {"notes": ["The remaining notes are on the crystal's structure and ground state.", "An estimate puts this formula's other structure higher. It rests on a stored DFT result in VASP's r²SCAN, shifted by a fit to the scale of our DFT code's r²SCAN. Only the shift depends on a structure that a learned potential relaxed."]}, "run_times": {"this_property": ["The learned potential PET-OMat, first guess at the structure, which DFT may not use (12 atoms): 12 s on 4 vCPUs (AMD EPYC).", "The learned potential PET-OMat, screening and relaxations of candidate slabs, 3 runs (at most 112 atoms): from 38 s (1 face) to 4.2 min (14 faces) on 16 vCPUs (AMD EPYC), summing to 5.5 min.", "Our DFT code, r²SCAN relaxation in a fixed cell, 3 runs (cell with vacuum): from 33 s (24 atoms, 54 k-points, 7 steps) to 80 s (36 atoms, 36 k-points, 6 steps) on 16 vCPUs, summing to 2.5 min.", "Our DFT code, r²SCAN single point, 2 runs: 1.9 min (12 atoms, 1,092 k-points) and 5.9 min (36 atoms, 78 k-points, cell with vacuum) on 4 vCPUs (Intel Xeon).", "Our DFT code, r²SCAN single point, 4 runs: from 13 s to 24 s (both of those: 12 atoms, 1,040 k-points) on 16 vCPUs, summing to 80 s.", "Together these used 3.0 vCPU-hours.", "These runs were for 3 cuts of its faces together."]}}